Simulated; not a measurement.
{"formula": "CaBi2RhO6", "space_group": "P2_1/c", "property": "plasma frequency and Fermi velocity", "method": {"name": "r²SCAN", "program": "The DFT code and BoltzTraP2 26.3.1", "known_error": "In our tests on 28 metals, its plasma frequencies missed the measured ones by 13% in the median and were mostly too high, most of all in the magnets Fe and FeSn, at 1.7 and 2.6 times the measured."}, "notes": ["BoltzTraP2 interpolated the bands from 1504 irreducible k-points. The sums over the Fermi surface are at 300 K, without spin–orbit coupling. The plasma frequency is Drude's, unscreened. All electrons are taken to have one mean free path λ, which isn't calculated. Correlations that make electrons heavier are left out.", "These are the figures of the magnetic order that is given, and can change much with that order.", "The remaining notes are on the crystal's structure and ground state.", "Without a U, r²SCAN can turn an insulating oxide or halide with moments into a metal.", "The magnetic orders were compared without spin–orbit coupling, which is strong on Rh, and can change which is lowest.", "r²SCAN can give a metal moments that are too large, or that the real one lacks, and can choose the wrong order."], "caution": "Some of these results are doubtful; see the notes after them.", "values": {"plasma_frequency_eV": 0.95, "rms_fermi_velocity_1e5_m_per_s": 1.45, "resistivity_times_mean_free_path_1e-16_ohm_m2": 85.3, "lowest_plasma_frequency_eV": 0.67, "highest_plasma_frequency_eV": 1.11, "resistivity_times_mean_free_path_along_best_axis_1e-16_ohm_m2": 64.6, "resistivity_times_mean_free_path_along_worst_axis_1e-16_ohm_m2": 141, "spin_polarisation_of_current_percent": -100}, "structure": {"cell": {"a": 5.494, "b": 6.149, "c": 9.741, "beta": 123.62}, "sites": [["Ca", "2a", 0, 0, 0], ["Bi", "4e", 0.2284, 0.0632, 0.7204], ["Rh", "2d", 0.5, 0, 0.5], ["O", "4e", 0.159, 0.07, 0.2719], ["O", "4e", 0.1992, 0.6607, 0.0207], ["O", "4e", 0.3921, 0.2444, 0.0805]], "relaxed_in": "r²SCAN", "starting_structure": "a calculated one from the Alexandria database"}, "ground_state": {"method": "r²SCAN", "program": "dft", "energy_above_hull_meV_per_atom": 40, "magnetic_order": "ferromagnetic"}, "notes_on_the_results": {"notes": ["The plasma frequency is 1.11 eV along c, 1.01 along b and 0.67 normal to the bc plane, with a root mean square of 0.95.", "The resistivity times λ is 64.6 × 10⁻¹⁶ Ω m² along c, 79.4 along b and 141 normal to the bc plane, with a harmonic mean of 85.3.", "The mean plasma frequency is 0.04 eV for the majority spin and 0.95 eV for the minority spin, which add in squares. In these sums the two spins have 0.00 and 0.22 states per eV and atom. With one relaxation time, the current's spin polarisation is 100%, in favour of the minority spin.", "In this method it has few carriers, whose number rests on a slight overlap of the bands, so these figures are only rough."]}, "run_times": {"this_property": ["r²SCAN single point with band energies, 9 runs (20 atoms, 384 k-points, spin-polarised): from 63 s (bands at 88 k-points) to 96 s (bands at 501 k-points) on 16 vCPUs (AMD EPYC), summing to 12 min.", "BoltzTraP2, band interpolation and Boltzmann transport, 4 runs (20 atoms): from 3 s (7 bands, 88 irreducible k-points) to 12 s (8 bands, 1,504 irreducible k-points) on 4 vCPUs, summing to 25 s.", "Together these used 3.3 vCPU-hours."]}}